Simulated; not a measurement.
{"material": "amorphous Si₀.₇B₀.₃O₁.₈₅ on GaN", "family": "amorphous insulators on GaN and silicon carbide", "design": {"channel": "GaN", "host": "Si", "guest": "B", "share": 0.3, "nitrogen": 0}, "what": "one periodic stack of amorphous Si₀.₇B₀.₃O₁.₈₅ and GaN(0001), with two interfaces", "formula": "Ga120B14H18N120O94Si32", "method": "Quenched from the melt with the learned potential PET-MAD, and partly relaxed in r²SCAN with the channel's inner planes held. The barriers use this stack's line-up, HSE06 edges for the channel, and dielectric-dependent PBE0 edges for the vibrating glass. The channel is two mirrored halves, whose backs are capped with hydrogen and face each other across a gap.", "check_against_measurements": {"summary": "Barriers for holes were compared with 18 photoemission values from three groups, mostly of simple oxides on GaN. A change of insulator within one group's values was 0.63 eV off, against 1.03 eV for predicting no change, but among the metal oxides alone it was hardly better than predicting no change. Barriers for electrons failed the same check (1.6 eV off, no better than no change), and oxynitrides, the interface's own dipole and the other properties are unchecked.", "properties": {"barrier for holes": {"bar": "missed, with an error in a change of 0.63 eV, where 0.5 was allowed and predicting no change gives 1.03", "least_change_taken_as_resolved": "0.65 eV"}}, "failed": {"barrier for electrons": "an error in a change of 1.63 eV, against a bar of 0.50 and 1.60 for predicting no change"}}, "known_limit": "Against 12 measured cases on GaN and SiC, ten of this method's conduction edges were within about 0.8 eV, as often high as low. MgO's was about 3 eV too low, and that of an oxide of Al and Ti 1.5 eV too high. So a change in the barrier for electrons between insulators was no better than predicting none.", "caveats": ["By our own rule, a cell is partly crystallised if its cations' strongest Bragg peak is over half a perfect crystal's. Glassy ones have 0.15 to 0.4 of it, and some lie between.", "The hybrid's gaps of these glasses can miss those of real films by about 2 eV either way. Silica's is 9.9 eV against a measured 8.9 (Afanas'ev and Stesmans, 2000), and MgO's barriers on GaN are 2.3 eV for holes and 0.1 for electrons, against a measured 1.2 and 2.8 (Supardan and colleagues, 2019)."], "against_photoemission": "This very pair wasn't compared. In the check's SiO₂ on GaN, the barrier for holes is within 0.1 eV of the median of 2 series of measurements (whose values span 1.2 eV). This design may miss by another amount.", "quench_ps": 13.8, "partly_crystallised": false, "strongest_bragg_peak_of_the_cations": 0.159, "barriers_ev": {"electrons": 3.91, "holes": 3.211}, "r2scan_gap_at_one_k_point_ev": 2.369, "largest_force_left_ev_angstrom": 0.107, "structure_from_learned_potential": {"lattice_angstrom": [[9.567, 5.524, 0.0], [-9.567, 5.524, 0.0], [0.0, 0.0, 49.105]], "sites_fractional": [["Ga", 0.9941, 0.5031, 0.5712], ["Ga", 0.1678, 0.8366, 0.5736], ["Ga", 0.9953, 0.9965, 0.5741], ["Ga", 0.1561, 0.3297, 0.5665], ["Ga", 0.3324, 0.6661, 0.5646], ["Ga", 0.3193, 0.1613, 0.5732], ["Ga", 0.514, 0.5084, 0.5679], ["Ga", 0.6826, 0.8581, 0.5747], ["Ga", 0.5217, 0.0039, 0.5719], ["Ga", 0.668, 0.3361, 0.5702], ["Ga", 0.8345, 0.6728, 0.5713], ["Ga", 0.8238, 0.1527, 0.5765], ["N", 0.1645, 0.6663, 0.5587], ["N", 0.3419, 0.0026, 0.562], ["N", 0.1643, 0.17, 0.5577], ["N", 0.3322, 0.4968, 0.5594], ["N", 0.4983, 0.8273, 0.5575], ["N", 0.4941, 0.3278, 0.559], ["N", 0.6728, 0.6804, 0.5575], ["N", 0.8448, 0.0117, 0.5567], ["N", 0.6733, 0.1757, 0.5572], ["N", 0.8327, 0.5058, 0.5576], ["N", 0.0061, 0.8369, 0.5584], ["N", 0.9941, 0.3376, 0.5595], ["Ga", 0.1643, 0.6668, 0.5181], ["Ga", 0.3353, 0.0004, 0.5201], ["Ga", 0.1655, 0.1649, 0.5182], ["Ga", 0.3337, 0.4988, 0.5174], ["Ga", 0.5029, 0.8347, 0.518], ["Ga", 0.4991, 0.3307, 0.5188], ["Ga", 0.6696, 0.6712, 0.5186], ["Ga", 0.835, 0.0019, 0.5188], ["Ga", 0.6688, 0.1677, 0.5186], ["Ga", 0.8328, 0.5011, 0.5183], ["Ga", 0.0005, 0.8345, 0.5192], ["Ga", 0.9957, 0.3321, 0.519], ["N", 0.0, 0.5, 0.5055], ["N", 0.1667, 0.8333, 0.5055], ["N", 0.0, 0.0, 0.5055], ["N", 0.1667, 0.3333, 0.5055], ["N", 0.3333, 0.6667, 0.5055], ["N", 0.3333, 0.1667, 0.5055], ["N", 0.5, 0.5, 0.5055], ["N", 0.6667, 0.8333, 0.5055], ["N", 0.5, 0.0, 0.5055], ["N", 0.6667, 0.3333, 0.5055], ["N", 0.8333, 0.6667, 0.5055], ["N", 0.8333, 0.1667, 0.5055], ["Ga", 0.0, 0.5, 0.4656], ["Ga", 0.1667, 0.8333, 0.4656], ["Ga", 0.0, 0.0, 0.4656], ["Ga", 0.1667, 0.3333, 0.4656], ["Ga", 0.3333, 0.6667, 0.4656], ["Ga", 0.3333, 0.1667, 0.4656], ["Ga", 0.5, 0.5, 0.4656], ["Ga", 0.6667, 0.8333, 0.4656], ["Ga", 0.5, 0.0, 0.4656], ["Ga", 0.6667, 0.3333, 0.4656], ["Ga", 0.8333, 0.6667, 0.4656], ["Ga", 0.8333, 0.1667, 0.4656], ["N", 0.1667, 0.6667, 0.4526], ["N", 0.3333, 1.0, 0.4526], ["N", 0.1667, 0.1667, 0.4526], ["N", 0.3333, 0.5, 0.4526], ["N", 0.5, 0.8333, 0.4526], ["N", 0.5, 0.3333, 0.4526], ["N", 0.6667, 0.6667, 0.4526], ["N", 0.8333, 1.0, 0.4526], ["N", 0.6667, 0.1667, 0.4526], ["N", 0.8333, 0.5, 0.4526], ["N", 0.0, 0.8333, 0.4526], ["N", 1.0, 0.3333, 0.4526], ["Ga", 0.1667, 0.6667, 0.4127], ["Ga", 0.3333, 1.0, 0.4127], ["Ga", 0.1667, 0.1667, 0.4127], ["Ga", 0.3333, 0.5, 0.4127], ["Ga", 0.5, 0.8333, 0.4127], ["Ga", 0.5, 0.3333, 0.4127], ["Ga", 0.6667, 0.6667, 0.4127], ["Ga", 0.8333, 1.0, 0.4127], ["Ga", 0.6667, 0.1667, 0.4127], ["Ga", 0.8333, 0.5, 0.4127], ["Ga", 0.0, 0.8333, 0.4127], ["Ga", 1.0, 0.3333, 0.4127], ["N", 0.0, 0.5, 0.3997], ["N", 0.1667, 0.8333, 0.3997], ["N", 0.0, 0.0, 0.3997], ["N", 0.1667, 0.3333, 0.3997], ["N", 0.3333, 0.6667, 0.3997], ["N", 0.3333, 0.1667, 0.3997], ["N", 0.5, 0.5, 0.3997], ["N", 0.6667, 0.8333, 0.3997], ["N", 0.5, 0.0, 0.3997], ["N", 0.6667, 0.3333, 0.3997], ["N", 0.8333, 0.6667, 0.3997], ["N", 0.8333, 0.1667, 0.3997], ["Ga", 0.0, 0.5, 0.3598], ["Ga", 0.1667, 0.8333, 0.3598], ["Ga", 0.0, 0.0, 0.3598], ["Ga", 0.1667, 0.3333, 0.3598], ["Ga", 0.3333, 0.6667, 0.3598], ["Ga", 0.3333, 0.1667, 0.3598], ["Ga", 0.5, 0.5, 0.3598], ["Ga", 0.6667, 0.8333, 0.3598], ["Ga", 0.5, 0.0, 0.3598], ["Ga", 0.6667, 0.3333, 0.3598], ["Ga", 0.8333, 0.6667, 0.3598], ["Ga", 0.8333, 0.1667, 0.3598], ["N", 0.1667, 0.6667, 0.3468], ["N", 0.3333, 1.0, 0.3468], ["N", 0.1667, 0.1667, 0.3468], ["N", 0.3333, 0.5, 0.3468], ["N", 0.5, 0.8333, 0.3468], ["N", 0.5, 0.3333, 0.3468], ["N", 0.6667, 0.6667, 0.3468], ["N", 0.8333, 1.0, 0.3468], ["N", 0.6667, 0.1667, 0.3468], ["N", 0.8333, 0.5, 0.3468], ["N", 0.0, 0.8333, 0.3468], ["N", 1.0, 0.3333, 0.3468], ["H", 0.3333, 1.0, 0.326], ["H", 0.1667, 0.1667, 0.326], ["H", 0.3333, 0.5, 0.326], ["H", 0.5, 0.8333, 0.326], ["H", 0.6667, 0.6667, 0.326], ["H", 0.6667, 0.1667, 0.326], ["H", 0.8333, 0.5, 0.326], ["H", 0.0, 0.8333, 0.326], ["H", 1.0, 0.3333, 0.326], ["Ga", 0.9913, 0.4926, 0.0012], ["Ga", 0.1653, 0.8325, 0.0046], ["Ga", 0.0075, 0.0088, 0.9983], ["Ga", 0.1721, 0.3399, 0.9982], ["Ga", 0.3414, 0.6664, 0.9978], ["Ga", 0.3346, 0.1689, 0.0007], ["Ga", 0.4978, 0.4954, 0.0011], ["Ga", 0.6729, 0.8351, 0.0028], ["Ga", 0.5026, 0.0027, 0.9993], ["Ga", 0.6708, 0.3349, 0.9986], ["Ga", 0.8282, 0.6662, 0.001], ["Ga", 0.8442, 0.1675, 0.9998], ["N", 0.1677, 0.6644, 0.0107], ["N", 0.3324, 0.0004, 0.013], ["N", 0.1705, 0.1733, 0.0127], ["N", 0.3352, 0.5021, 0.0138], ["N", 0.5032, 0.8354, 0.0122], ["N", 0.5014, 0.3293, 0.0142], ["N", 0.6615, 0.6646, 0.0144], ["N", 0.8394, 0.9985, 0.0146], ["N", 0.6736, 0.1673, 0.0115], ["N", 0.8301, 0.5025, 0.0141], ["N", 0.9987, 0.834, 0.0126], ["N", 0.005, 0.3345, 0.0136], ["Ga", 0.1672, 0.6649, 0.0526], ["Ga", 0.3345, 0.0016, 0.0533], ["Ga", 0.1671, 0.1683, 0.0524], ["Ga", 0.3333, 0.4997, 0.0527], ["Ga", 0.5, 0.8331, 0.0524], ["Ga", 0.5006, 0.3331, 0.0531], ["Ga", 0.6653, 0.6658, 0.0535], ["Ga", 0.8347, 0.0003, 0.0534], ["Ga", 0.6684, 0.1675, 0.0519], ["Ga", 0.8319, 0.4998, 0.0531], ["Ga", 0.9984, 0.8338, 0.053], ["Ga", 0.0012, 0.3327, 0.0528], ["N", 0.0, 0.5, 0.0659], ["N", 0.1667, 0.8333, 0.0659], ["N", 0.0, 0.0, 0.0659], ["N", 0.1667, 0.3333, 0.0659], ["N", 0.3333, 0.6667, 0.0659], ["N", 0.3333, 0.1667, 0.0659], ["N", 0.5, 0.5, 0.0659], ["N", 0.6667, 0.8333, 0.0659], ["N", 0.5, 0.0, 0.0659], ["N", 0.6667, 0.3333, 0.0659], ["N", 0.8333, 0.6667, 0.0659], ["N", 0.8333, 0.1667, 0.0659], ["Ga", 0.0, 0.5, 0.1058], ["Ga", 0.1667, 0.8333, 0.1058], ["Ga", 0.0, 0.0, 0.1058], ["Ga", 0.1667, 0.3333, 0.1058], ["Ga", 0.3333, 0.6667, 0.1058], ["Ga", 0.3333, 0.1667, 0.1058], ["Ga", 0.5, 0.5, 0.1058], ["Ga", 0.6667, 0.8333, 0.1058], ["Ga", 0.5, 0.0, 0.1058], ["Ga", 0.6667, 0.3333, 0.1058], ["Ga", 0.8333, 0.6667, 0.1058], ["Ga", 0.8333, 0.1667, 0.1058], ["N", 0.1667, 0.6667, 0.1188], ["N", 0.3333, 1.0, 0.1188], ["N", 0.1667, 0.1667, 0.1188], ["N", 0.3333, 0.5, 0.1188], ["N", 0.5, 0.8333, 0.1188], ["N", 0.5, 0.3333, 0.1188], ["N", 0.6667, 0.6667, 0.1188], ["N", 0.8333, 1.0, 0.1188], ["N", 0.6667, 0.1667, 0.1188], ["N", 0.8333, 0.5, 0.1188], ["N", 0.0, 0.8333, 0.1188], ["N", 1.0, 0.3333, 0.1188], ["Ga", 0.1667, 0.6667, 0.1587], ["Ga", 0.3333, 1.0, 0.1587], ["Ga", 0.1667, 0.1667, 0.1587], ["Ga", 0.3333, 0.5, 0.1587], ["Ga", 0.5, 0.8333, 0.1587], ["Ga", 0.5, 0.3333, 0.1587], ["Ga", 0.6667, 0.6667, 0.1587], ["Ga", 0.8333, 1.0, 0.1587], ["Ga", 0.6667, 0.1667, 0.1587], ["Ga", 0.8333, 0.5, 0.1587], ["Ga", 0.0, 0.8333, 0.1587], ["Ga", 1.0, 0.3333, 0.1587], ["N", 0.0, 0.5, 0.1717], ["N", 0.1667, 0.8333, 0.1717], ["N", 0.0, 0.0, 0.1717], ["N", 0.1667, 0.3333, 0.1717], ["N", 0.3333, 0.6667, 0.1717], ["N", 0.3333, 0.1667, 0.1717], ["N", 0.5, 0.5, 0.1717], ["N", 0.6667, 0.8333, 0.1717], ["N", 0.5, 0.0, 0.1717], ["N", 0.6667, 0.3333, 0.1717], ["N", 0.8333, 0.6667, 0.1717], ["N", 0.8333, 0.1667, 0.1717], ["Ga", 0.0, 0.5, 0.2116], ["Ga", 0.1667, 0.8333, 0.2116], ["Ga", 0.0, 0.0, 0.2116], ["Ga", 0.1667, 0.3333, 0.2116], ["Ga", 0.3333, 0.6667, 0.2116], ["Ga", 0.3333, 0.1667, 0.2116], ["Ga", 0.5, 0.5, 0.2116], ["Ga", 0.6667, 0.8333, 0.2116], ["Ga", 0.5, 0.0, 0.2116], ["Ga", 0.6667, 0.3333, 0.2116], ["Ga", 0.8333, 0.6667, 0.2116], ["Ga", 0.8333, 0.1667, 0.2116], ["N", 0.1667, 0.6667, 0.2246], ["N", 0.3333, 1.0, 0.2246], ["N", 0.1667, 0.1667, 0.2246], ["N", 0.3333, 0.5, 0.2246], ["N", 0.5, 0.8333, 0.2246], ["N", 0.5, 0.3333, 0.2246], ["N", 0.6667, 0.6667, 0.2246], ["N", 0.8333, 1.0, 0.2246], ["N", 0.6667, 0.1667, 0.2246], ["N", 0.8333, 0.5, 0.2246], ["N", 0.0, 0.8333, 0.2246], ["N", 1.0, 0.3333, 0.2246], ["H", 0.3333, 1.0, 0.2454], ["H", 0.1667, 0.1667, 0.2454], ["H", 0.3333, 0.5, 0.2454], ["H", 0.5, 0.8333, 0.2454], ["H", 0.6667, 0.6667, 0.2454], ["H", 0.6667, 0.1667, 0.2454], ["H", 0.8333, 0.5, 0.2454], ["H", 0.0, 0.8333, 0.2454], ["H", 1.0, 0.3333, 0.2454], ["O", 0.6703, 0.0416, 0.947], ["Si", 0.3512, 0.2376, 0.6483], ["O", 0.4565, 0.4009, 0.8002], ["Si", 0.4233, 0.4773, 0.687], ["O", 0.804, 0.4895, 0.6522], ["B", 0.8722, 0.893, 0.9055], ["O", 0.0126, 0.0668, 0.7038], ["Si", 0.3665, 0.6661, 0.8311], ["O", 0.6351, 0.3783, 0.8731], ["O", 0.4754, 0.9444, 0.9174], ["O", 0.8584, 0.6699, 0.6903], ["B", 0.6702, 0.6517, 0.7707], ["Si", 0.7978, 0.0123, 0.9474], ["O", 0.7111, 0.3354, 0.606], ["Si", 0.8299, 0.4079, 0.6279], ["Si", 0.2022, 0.0602, 0.9424], ["B", 0.4098, 0.9267, 0.7929], ["O", 0.0461, 0.707, 0.893], ["O", 0.2984, 0.0235, 0.8746], ["Si", 0.613, 0.4205, 0.7985], ["O", 0.5313, 0.7852, 0.8255], ["O", 0.887, 0.4569, 0.9128], ["Si", 0.7283, 0.6862, 0.6801], ["O", 0.3752, 0.5187, 0.6277], ["Si", 0.5254, 0.142, 0.674], ["Si", 0.0188, 0.2113, 0.6941], ["O", 0.4041, 0.4511, 0.7193], ["Si", 0.9026, 0.1775, 0.6385], ["B", 0.2321, 0.8348, 0.8235], ["O", 0.0956, 0.5042, 0.8794], ["O", 0.6908, 0.4416, 0.827], ["O", 0.3242, 0.5468, 0.8082], ["B", 0.1268, 0.0047, 0.6283], ["O", 0.5283, 0.0279, 0.6541], ["O", 0.7178, 0.7881, 0.7023], ["O", 0.6996, 0.9378, 0.7339], ["O", 0.7775, 0.6606, 0.9656], ["O", 0.9512, 0.1858, 0.6071], ["O", 0.205, 0.9208, 0.9318], ["O", 0.9641, 0.8623, 0.9171], ["B", 0.5286, 0.985, 0.9428], ["O", 0.774, 0.7722, 0.7603], ["Si", 0.2583, 0.3465, 0.7341], ["O", 0.9036, 0.4229, 0.9682], ["O", 0.377, 0.5899, 0.6774], ["O", 0.1948, 0.3661, 0.9615], ["O", 0.2449, 0.6411, 0.6353], ["O", 0.3448, 0.5872, 0.8598], ["Si", 0.6291, 0.7095, 0.8973], ["B", 0.4418, 0.4552, 0.6171], ["O", 0.7253, 0.9483, 0.7873], ["O", 0.1408, 0.3365, 0.7125], ["Si", 0.3963, 0.4956, 0.7862], ["O", 0.5856, 0.5367, 0.6802], ["B", 0.445, 0.8266, 0.9037], ["O", 0.2745, 0.4129, 0.764], ["O", 0.1503, 0.0396, 0.601], ["O", 0.3007, 0.5044, 0.9123], ["B", 0.0988, 0.8153, 0.7238], ["O", 0.1133, 0.7213, 0.7143], ["O", 0.557, 0.5594, 0.8827], ["O", 0.6122, 0.2915, 0.7827], ["Si", 0.8549, 0.7925, 0.6242], ["O", 0.0039, 0.9021, 0.6381], ["O", 0.1149, 0.0445, 0.8623], ["O", 0.9525, 0.0351, 0.7563], ["O", 0.5043, 0.3484, 0.9184], ["Si", 0.2522, 0.5085, 0.9442], ["O", 0.6184, 0.3099, 0.963], ["O", 0.7328, 0.8529, 0.9638], ["O", 0.3464, 0.1775, 0.9597], ["O", 0.8784, 0.2083, 0.704], ["O", 0.3679, 0.3078, 0.618], ["Si", 0.9729, 0.5403, 0.8853], ["O", 0.8276, 0.8799, 0.6008], ["O", 0.5142, 0.2756, 0.7297], ["O", 0.2669, 0.7366, 0.8312], ["B", 0.4594, 0.1338, 0.7234], ["O", 0.4327, 0.829, 0.7796], ["Si", 0.0583, 0.789, 0.9212], ["O", 0.1461, 0.8625, 0.8392], ["O", 0.3291, 0.3296, 0.6712], ["O", 0.8512, 0.9934, 0.9182], ["Si", 0.3811, 0.6416, 0.6463], ["O", 0.9159, 0.4631, 0.6973], ["Si", 0.917, 0.5766, 0.6765], ["Si", 0.6107, 0.9416, 0.6571], ["B", 0.6753, 0.8816, 0.7083], ["B", 0.7234, 0.7258, 0.9523], ["O", 0.3607, 0.295, 0.8742], ["Si", 0.2481, 0.1381, 0.8833], ["Si", 0.2598, 0.5775, 0.8874], ["O", 0.0831, 0.913, 0.735], ["O", 0.4947, 0.2412, 0.6549], ["Si", 0.5728, 0.8928, 0.7998], ["O", 0.0044, 0.6756, 0.9458], ["O", 0.2044, 0.1418, 0.9147], ["O", 0.1709, 0.7983, 0.6098], ["O", 0.7063, 0.5579, 0.7798], ["O", 0.4814, 0.4548, 0.9649], ["O", 0.7465, 0.7436, 0.6494], ["O", 0.8599, 0.6682, 0.6082], ["Si", 0.4979, 0.3334, 0.9508], ["O", 0.3106, 0.7379, 0.8966], ["O", 0.608, 0.918, 0.6899], ["Si", 0.514, 0.3978, 0.8872], ["O", 0.0808, 0.0078, 0.9646], ["O", 0.7722, 0.0272, 0.6479], ["O", 0.5028, 0.0788, 0.7445], ["O", 0.364, 0.6455, 0.9615], ["O", 0.7848, 0.8128, 0.885], ["O", 0.9088, 0.1294, 0.9674], ["O", 0.5619, 0.525, 0.604], ["Si", 0.9704, 0.5134, 0.9415], ["Si", 0.0654, 0.0498, 0.7336], ["O", 0.8714, 0.4998, 0.8591], ["O", 0.6568, 0.6819, 0.9284], ["Si", 0.6117, 0.2472, 0.7518], ["O", 0.4082, 0.0743, 0.6987], ["O", 0.6711, 0.2361, 0.6892], ["O", 0.8578, 0.2949, 0.6431], ["O", 0.5467, 0.7944, 0.8972], ["O", 0.7668, 0.3053, 0.7394], ["O", 0.4466, 0.972, 0.9641], ["O", 0.2171, 0.1843, 0.7395], ["O", 0.123, 0.5339, 0.9376], ["O", 0.2261, 0.0797, 0.6475], ["O", 0.6529, 0.9981, 0.5956], ["Si", 0.7866, 0.9242, 0.7589], ["B", 0.1822, 0.9669, 0.8573], ["Si", 0.1162, 0.6657, 0.6291], ["O", 0.283, 0.9108, 0.7999], ["Si", 0.8101, 0.3061, 0.7074], ["O", 0.5361, 0.6297, 0.773], ["O", 0.5177, 0.793, 0.6417], ["O", 0.0281, 0.2185, 0.6611], ["B", 0.732, 0.4401, 0.8531], ["O", 0.0573, 0.6704, 0.6587], ["O", 0.5329, 0.0156, 0.8072], ["O", 0.9909, 0.5188, 0.6123]]}, "structure_after_r2scan": {"lattice_angstrom": [[9.567, 5.524, 0.0], [-9.567, 5.524, 0.0], [0.0, 0.0, 49.105]], "sites_fractional": [["Ga", 0.9939, 0.5008, 0.5711], ["Ga", 0.1675, 0.8349, 0.5737], ["Ga", 0.9958, 0.9945, 0.5742], ["Ga", 0.1561, 0.3277, 0.5671], ["Ga", 0.3322, 0.6648, 0.5649], ["Ga", 0.3204, 0.1601, 0.5731], ["Ga", 0.5136, 0.5071, 0.5683], ["Ga", 0.6827, 0.8557, 0.575], ["Ga", 0.5218, 0.0018, 0.5718], ["Ga", 0.6685, 0.3337, 0.5701], ["Ga", 0.8345, 0.6707, 0.5712], ["Ga", 0.8236, 0.1498, 0.5765], ["N", 0.1641, 0.6646, 0.5588], ["N", 0.342, 0.0008, 0.562], ["N", 0.1644, 0.1684, 0.5577], ["N", 0.3321, 0.4953, 0.5594], ["N", 0.4985, 0.8255, 0.5574], ["N", 0.4951, 0.3272, 0.5592], ["N", 0.6726, 0.6781, 0.5576], ["N", 0.8444, 0.0086, 0.5568], ["N", 0.6732, 0.1733, 0.557], ["N", 0.833, 0.5039, 0.5576], ["N", 0.0058, 0.8349, 0.5584], ["N", 0.9941, 0.3354, 0.5596], ["Ga", 0.1643, 0.6668, 0.5182], ["Ga", 0.3353, 0.0001, 0.5202], ["Ga", 0.1655, 0.1648, 0.5182], ["Ga", 0.3336, 0.4985, 0.5177], ["Ga", 0.5028, 0.8344, 0.518], ["Ga", 0.4992, 0.3308, 0.519], ["Ga", 0.6696, 0.671, 0.5187], ["Ga", 0.835, 0.0016, 0.5188], ["Ga", 0.6687, 0.1675, 0.5185], ["Ga", 0.8328, 0.501, 0.5184], ["Ga", 0.0004, 0.8342, 0.5193], ["Ga", 0.9959, 0.332, 0.5191], ["N", 0.0, 0.5, 0.5055], ["N", 0.1667, 0.8333, 0.5055], ["N", 0.0, 0.0, 0.5055], ["N", 0.1667, 0.3333, 0.5055], ["N", 0.3333, 0.6667, 0.5055], ["N", 0.3333, 0.1667, 0.5055], ["N", 0.5, 0.5, 0.5055], ["N", 0.6667, 0.8333, 0.5055], ["N", 0.5, 0.0, 0.5055], ["N", 0.6667, 0.3333, 0.5055], ["N", 0.8333, 0.6667, 0.5055], ["N", 0.8333, 0.1667, 0.5055], ["Ga", 0.0, 0.5, 0.4656], ["Ga", 0.1667, 0.8333, 0.4656], ["Ga", 0.0, 0.0, 0.4656], ["Ga", 0.1667, 0.3333, 0.4656], ["Ga", 0.3333, 0.6667, 0.4656], ["Ga", 0.3333, 0.1667, 0.4656], ["Ga", 0.5, 0.5, 0.4656], ["Ga", 0.6667, 0.8333, 0.4656], ["Ga", 0.5, 0.0, 0.4656], ["Ga", 0.6667, 0.3333, 0.4656], ["Ga", 0.8333, 0.6667, 0.4656], ["Ga", 0.8333, 0.1667, 0.4656], ["N", 0.1667, 0.6667, 0.4526], ["N", 0.3333, 1.0, 0.4526], ["N", 0.1667, 0.1667, 0.4526], ["N", 0.3333, 0.5, 0.4526], ["N", 0.5, 0.8333, 0.4526], ["N", 0.5, 0.3333, 0.4526], ["N", 0.6667, 0.6667, 0.4526], ["N", 0.8333, 1.0, 0.4526], ["N", 0.6667, 0.1667, 0.4526], ["N", 0.8333, 0.5, 0.4526], ["N", 0.0, 0.8333, 0.4526], ["N", 1.0, 0.3333, 0.4526], ["Ga", 0.1667, 0.6667, 0.4127], ["Ga", 0.3333, 1.0, 0.4127], ["Ga", 0.1667, 0.1667, 0.4127], ["Ga", 0.3333, 0.5, 0.4127], ["Ga", 0.5, 0.8333, 0.4127], ["Ga", 0.5, 0.3333, 0.4127], ["Ga", 0.6667, 0.6667, 0.4127], ["Ga", 0.8333, 1.0, 0.4127], ["Ga", 0.6667, 0.1667, 0.4127], ["Ga", 0.8333, 0.5, 0.4127], ["Ga", 0.0, 0.8333, 0.4127], ["Ga", 1.0, 0.3333, 0.4127], ["N", 0.0, 0.5, 0.3997], ["N", 0.1667, 0.8333, 0.3997], ["N", 0.0, 0.0, 0.3997], ["N", 0.1667, 0.3333, 0.3997], ["N", 0.3333, 0.6667, 0.3997], ["N", 0.3333, 0.1667, 0.3997], ["N", 0.5, 0.5, 0.3997], ["N", 0.6667, 0.8333, 0.3997], ["N", 0.5, 0.0, 0.3997], ["N", 0.6667, 0.3333, 0.3997], ["N", 0.8333, 0.6667, 0.3997], ["N", 0.8333, 0.1667, 0.3997], ["Ga", 0.0, 0.5, 0.3598], ["Ga", 0.1667, 0.8333, 0.3598], ["Ga", 0.0, 0.0, 0.3598], ["Ga", 0.1667, 0.3333, 0.3598], ["Ga", 0.3333, 0.6667, 0.3598], ["Ga", 0.3333, 0.1667, 0.3598], ["Ga", 0.5, 0.5, 0.3598], ["Ga", 0.6667, 0.8333, 0.3598], ["Ga", 0.5, 0.0, 0.3598], ["Ga", 0.6667, 0.3333, 0.3598], ["Ga", 0.8333, 0.6667, 0.3598], ["Ga", 0.8333, 0.1667, 0.3598], ["N", 0.1667, 0.6667, 0.3468], ["N", 0.3333, 1.0, 0.3468], ["N", 0.1667, 0.1667, 0.3468], ["N", 0.3333, 0.5, 0.3468], ["N", 0.5, 0.8333, 0.3468], ["N", 0.5, 0.3333, 0.3468], ["N", 0.6667, 0.6667, 0.3468], ["N", 0.8333, 1.0, 0.3468], ["N", 0.6667, 0.1667, 0.3468], ["N", 0.8333, 0.5, 0.3468], ["N", 0.0, 0.8333, 0.3468], ["N", 1.0, 0.3333, 0.3468], ["H", 0.3333, 1.0, 0.326], ["H", 0.1667, 0.1667, 0.326], ["H", 0.3333, 0.5, 0.326], ["H", 0.5, 0.8333, 0.326], ["H", 0.6667, 0.6667, 0.326], ["H", 0.6667, 0.1667, 0.326], ["H", 0.8333, 0.5, 0.326], ["H", 0.0, 0.8333, 0.326], ["H", 1.0, 0.3333, 0.326], ["Ga", 0.9888, 0.4923, 0.0012], ["Ga", 0.1651, 0.8323, 0.004], ["Ga", 0.0067, 0.0073, 0.9986], ["Ga", 0.1703, 0.3396, 0.9983], ["Ga", 0.3396, 0.6655, 0.9977], ["Ga", 0.3333, 0.1688, 0.0007], ["Ga", 0.4965, 0.495, 0.001], ["Ga", 0.6723, 0.8355, 0.0027], ["Ga", 0.4993, 0.0012, 0.9991], ["Ga", 0.669, 0.3342, 0.998], ["Ga", 0.8267, 0.6657, 0.0007], ["Ga", 0.8419, 0.1677, 0.9995], ["N", 0.1661, 0.6637, 0.0107], ["N", 0.3309, 0.0006, 0.0132], ["N", 0.1696, 0.1731, 0.0127], ["N", 0.3342, 0.5018, 0.0137], ["N", 0.502, 0.8349, 0.012], ["N", 0.5002, 0.3292, 0.014], ["N", 0.6606, 0.6648, 0.0143], ["N", 0.8392, 0.9995, 0.0143], ["N", 0.671, 0.1665, 0.0112], ["N", 0.8276, 0.502, 0.014], ["N", 0.9981, 0.8332, 0.0124], ["N", 0.0029, 0.3342, 0.0135], ["Ga", 0.167, 0.6649, 0.0525], ["Ga", 0.3342, 0.0016, 0.0533], ["Ga", 0.1671, 0.1684, 0.0524], ["Ga", 0.3332, 0.4997, 0.0527], ["Ga", 0.4999, 0.8331, 0.0523], ["Ga", 0.5005, 0.333, 0.053], ["Ga", 0.6651, 0.6658, 0.0534], ["Ga", 0.8347, 0.0005, 0.0533], ["Ga", 0.6679, 0.1674, 0.0518], ["Ga", 0.8314, 0.4998, 0.0531], ["Ga", 0.9983, 0.8335, 0.0529], ["Ga", 0.0009, 0.3327, 0.0528], ["N", 0.0, 0.5, 0.0659], ["N", 0.1667, 0.8333, 0.0659], ["N", 0.0, 0.0, 0.0659], ["N", 0.1667, 0.3333, 0.0659], ["N", 0.3333, 0.6667, 0.0659], ["N", 0.3333, 0.1667, 0.0659], ["N", 0.5, 0.5, 0.0659], ["N", 0.6667, 0.8333, 0.0659], ["N", 0.5, 0.0, 0.0659], ["N", 0.6667, 0.3333, 0.0659], ["N", 0.8333, 0.6667, 0.0659], ["N", 0.8333, 0.1667, 0.0659], ["Ga", 0.0, 0.5, 0.1058], ["Ga", 0.1667, 0.8333, 0.1058], ["Ga", 0.0, 0.0, 0.1058], ["Ga", 0.1667, 0.3333, 0.1058], ["Ga", 0.3333, 0.6667, 0.1058], ["Ga", 0.3333, 0.1667, 0.1058], ["Ga", 0.5, 0.5, 0.1058], ["Ga", 0.6667, 0.8333, 0.1058], ["Ga", 0.5, 0.0, 0.1058], ["Ga", 0.6667, 0.3333, 0.1058], ["Ga", 0.8333, 0.6667, 0.1058], ["Ga", 0.8333, 0.1667, 0.1058], ["N", 0.1667, 0.6667, 0.1188], ["N", 0.3333, 1.0, 0.1188], ["N", 0.1667, 0.1667, 0.1188], ["N", 0.3333, 0.5, 0.1188], ["N", 0.5, 0.8333, 0.1188], ["N", 0.5, 0.3333, 0.1188], ["N", 0.6667, 0.6667, 0.1188], ["N", 0.8333, 1.0, 0.1188], ["N", 0.6667, 0.1667, 0.1188], ["N", 0.8333, 0.5, 0.1188], ["N", 0.0, 0.8333, 0.1188], ["N", 1.0, 0.3333, 0.1188], ["Ga", 0.1667, 0.6667, 0.1587], ["Ga", 0.3333, 1.0, 0.1587], ["Ga", 0.1667, 0.1667, 0.1587], ["Ga", 0.3333, 0.5, 0.1587], ["Ga", 0.5, 0.8333, 0.1587], ["Ga", 0.5, 0.3333, 0.1587], ["Ga", 0.6667, 0.6667, 0.1587], ["Ga", 0.8333, 1.0, 0.1587], ["Ga", 0.6667, 0.1667, 0.1587], ["Ga", 0.8333, 0.5, 0.1587], ["Ga", 0.0, 0.8333, 0.1587], ["Ga", 1.0, 0.3333, 0.1587], ["N", 0.0, 0.5, 0.1717], ["N", 0.1667, 0.8333, 0.1717], ["N", 0.0, 0.0, 0.1717], ["N", 0.1667, 0.3333, 0.1717], ["N", 0.3333, 0.6667, 0.1717], ["N", 0.3333, 0.1667, 0.1717], ["N", 0.5, 0.5, 0.1717], ["N", 0.6667, 0.8333, 0.1717], ["N", 0.5, 0.0, 0.1717], ["N", 0.6667, 0.3333, 0.1717], ["N", 0.8333, 0.6667, 0.1717], ["N", 0.8333, 0.1667, 0.1717], ["Ga", 0.0, 0.5, 0.2116], ["Ga", 0.1667, 0.8333, 0.2116], ["Ga", 0.0, 0.0, 0.2116], ["Ga", 0.1667, 0.3333, 0.2116], ["Ga", 0.3333, 0.6667, 0.2116], ["Ga", 0.3333, 0.1667, 0.2116], ["Ga", 0.5, 0.5, 0.2116], ["Ga", 0.6667, 0.8333, 0.2116], ["Ga", 0.5, 0.0, 0.2116], ["Ga", 0.6667, 0.3333, 0.2116], ["Ga", 0.8333, 0.6667, 0.2116], ["Ga", 0.8333, 0.1667, 0.2116], ["N", 0.1667, 0.6667, 0.2246], ["N", 0.3333, 1.0, 0.2246], ["N", 0.1667, 0.1667, 0.2246], ["N", 0.3333, 0.5, 0.2246], ["N", 0.5, 0.8333, 0.2246], ["N", 0.5, 0.3333, 0.2246], ["N", 0.6667, 0.6667, 0.2246], ["N", 0.8333, 1.0, 0.2246], ["N", 0.6667, 0.1667, 0.2246], ["N", 0.8333, 0.5, 0.2246], ["N", 0.0, 0.8333, 0.2246], ["N", 1.0, 0.3333, 0.2246], ["H", 0.3333, 1.0, 0.2454], ["H", 0.1667, 0.1667, 0.2454], ["H", 0.3333, 0.5, 0.2454], ["H", 0.5, 0.8333, 0.2454], ["H", 0.6667, 0.6667, 0.2454], ["H", 0.6667, 0.1667, 0.2454], ["H", 0.8333, 0.5, 0.2454], ["H", 0.0, 0.8333, 0.2454], ["H", 1.0, 0.3333, 0.2454], ["O", 0.6522, 0.0234, 0.9477], ["Si", 0.3549, 0.2279, 0.6482], ["O", 0.4475, 0.3873, 0.8005], ["Si", 0.4213, 0.4657, 0.687], ["O", 0.8024, 0.4789, 0.6523], ["B", 0.8623, 0.892, 0.9055], ["O", 0.0121, 0.0557, 0.704], ["Si", 0.3602, 0.657, 0.831], ["O", 0.6238, 0.375, 0.8729], ["O", 0.4606, 0.9391, 0.9175], ["O", 0.856, 0.6568, 0.6907], ["B", 0.6628, 0.6334, 0.7705], ["Si", 0.789, 0.0096, 0.9473], ["O", 0.7131, 0.3299, 0.6056], ["Si", 0.8305, 0.3999, 0.6279], ["Si", 0.1942, 0.0614, 0.9422], ["B", 0.4196, 0.9243, 0.7934], ["O", 0.037, 0.7063, 0.8929], ["O", 0.2985, 0.0286, 0.8746], ["Si", 0.6022, 0.4024, 0.7984], ["O", 0.5273, 0.7715, 0.8261], ["O", 0.879, 0.4577, 0.9131], ["Si", 0.7276, 0.6757, 0.6803], ["O", 0.3637, 0.5029, 0.6278], ["Si", 0.5239, 0.1268, 0.6742], ["Si", 0.0168, 0.1997, 0.6945], ["O", 0.4032, 0.4381, 0.7192], ["Si", 0.9015, 0.1681, 0.6385], ["B", 0.2388, 0.8372, 0.8234], ["O", 0.0847, 0.5007, 0.8795], ["O", 0.6831, 0.4274, 0.8266], ["O", 0.318, 0.5377, 0.8081], ["B", 0.1277, 0.998, 0.628], ["O", 0.525, 0.0118, 0.6542], ["O", 0.7168, 0.7757, 0.7027], ["O", 0.6996, 0.9249, 0.7345], ["O", 0.7728, 0.6568, 0.9652], ["O", 0.9516, 0.1782, 0.6071], ["O", 0.1964, 0.9223, 0.9313], ["O", 0.9528, 0.8592, 0.917], ["B", 0.5128, 0.975, 0.9431], ["O", 0.7684, 0.7521, 0.7597], ["Si", 0.2568, 0.3358, 0.7341], ["O", 0.8972, 0.4241, 0.9684], ["O", 0.3709, 0.5754, 0.6775], ["O", 0.1887, 0.3649, 0.9616], ["O", 0.2469, 0.6386, 0.635], ["O", 0.3329, 0.5775, 0.8598], ["Si", 0.6204, 0.7083, 0.8976], ["B", 0.439, 0.4476, 0.6174], ["O", 0.7263, 0.9285, 0.788], ["O", 0.1406, 0.3259, 0.7123], ["Si", 0.3901, 0.4845, 0.7866], ["O", 0.5833, 0.5276, 0.6796], ["B", 0.4334, 0.8224, 0.9036], ["O", 0.2708, 0.4033, 0.7638], ["O", 0.1496, 0.0348, 0.6009], ["O", 0.2906, 0.5009, 0.9123], ["B", 0.1049, 0.8053, 0.7226], ["O", 0.1199, 0.7116, 0.7131], ["O", 0.5492, 0.5585, 0.883], ["O", 0.5976, 0.2709, 0.7829], ["Si", 0.8546, 0.7873, 0.6243], ["O", 0.0045, 0.8967, 0.6379], ["O", 0.1108, 0.0416, 0.8618], ["O", 0.9518, 0.0144, 0.7564], ["O", 0.4949, 0.3453, 0.9182], ["Si", 0.2446, 0.5066, 0.9442], ["O", 0.6112, 0.3065, 0.9626], ["O", 0.7341, 0.8525, 0.964], ["O", 0.3393, 0.1773, 0.9595], ["O", 0.8777, 0.1968, 0.7051], ["O", 0.3745, 0.3006, 0.618], ["Si", 0.9638, 0.5393, 0.8855], ["O", 0.8262, 0.8746, 0.601], ["O", 0.5083, 0.2586, 0.7294], ["O", 0.266, 0.7331, 0.8306], ["B", 0.4557, 0.1171, 0.7232], ["O", 0.4362, 0.8223, 0.7801], ["Si", 0.0499, 0.7891, 0.921], ["O", 0.1528, 0.8663, 0.8388], ["O", 0.3303, 0.318, 0.6711], ["O", 0.8434, 0.9936, 0.918], ["Si", 0.3772, 0.6295, 0.6465], ["O", 0.9124, 0.4498, 0.6975], ["Si", 0.9148, 0.5642, 0.6767], ["Si", 0.6103, 0.9285, 0.6574], ["B", 0.6751, 0.8695, 0.7088], ["B", 0.7196, 0.724, 0.9523], ["O", 0.3514, 0.296, 0.8739], ["Si", 0.2416, 0.1381, 0.883], ["Si", 0.2492, 0.5724, 0.8872], ["O", 0.0917, 0.9045, 0.7337], ["O", 0.4967, 0.2284, 0.655], ["Si", 0.5753, 0.8801, 0.8005], ["O", 0.0002, 0.6772, 0.9459], ["O", 0.1956, 0.1415, 0.9143], ["O", 0.1675, 0.7921, 0.61], ["O", 0.6945, 0.5352, 0.7787], ["O", 0.4777, 0.4546, 0.9648], ["O", 0.7494, 0.737, 0.6499], ["O", 0.8585, 0.6629, 0.6081], ["Si", 0.4914, 0.3318, 0.9506], ["O", 0.3002, 0.7336, 0.8958], ["O", 0.6106, 0.9081, 0.6902], ["Si", 0.5049, 0.3966, 0.8872], ["O", 0.072, 0.0112, 0.964], ["O", 0.7706, 0.0172, 0.6475], ["O", 0.4999, 0.063, 0.7444], ["O", 0.3577, 0.6442, 0.9612], ["O", 0.7747, 0.8124, 0.8849], ["O", 0.8973, 0.1339, 0.9662], ["O", 0.5584, 0.5253, 0.6045], ["Si", 0.9641, 0.5143, 0.9416], ["Si", 0.0663, 0.037, 0.7335], ["O", 0.8614, 0.4975, 0.8595], ["O", 0.6496, 0.6812, 0.9287], ["Si", 0.605, 0.2317, 0.7519], ["O", 0.4053, 0.0582, 0.6985], ["O", 0.6699, 0.2199, 0.6893], ["O", 0.8569, 0.2857, 0.6429], ["O", 0.536, 0.7908, 0.8976], ["O", 0.7611, 0.2929, 0.7398], ["O", 0.4324, 0.9658, 0.9645], ["O", 0.2157, 0.1738, 0.7397], ["O", 0.1156, 0.5324, 0.9378], ["O", 0.2298, 0.0703, 0.6469], ["O", 0.6529, 0.996, 0.5956], ["Si", 0.7856, 0.906, 0.7592], ["B", 0.1835, 0.9685, 0.8569], ["Si", 0.1155, 0.6597, 0.6292], ["O", 0.2962, 0.9163, 0.8003], ["Si", 0.8073, 0.293, 0.708], ["O", 0.5315, 0.6174, 0.7736], ["O", 0.5186, 0.7782, 0.6422], ["O", 0.025, 0.2074, 0.6614], ["B", 0.7223, 0.4333, 0.853], ["O", 0.0549, 0.6595, 0.6589], ["O", 0.5444, 0.0091, 0.8076], ["O", 0.9909, 0.5126, 0.6124]]}, "definitions": "The barrier for holes is the channel's valence edge less the insulator's, and that for electrons is the insulator's conduction edge less the channel's. By our own rule, the glass's valence edge passes over one filled level for every 20 anions, which in oxides usually puts it 0.2 to 0.7 eV under the highest, and with nitrogen can put it further. Its conduction edge passes over up to as many empty levels that are spread over fewer than ten atoms.", "run_times": ["r²SCAN and HSE06 on the channel's crystal (4 atoms): 11 s on 16 vCPUs (Intel Xeon).", "melt, quench and vibrations of the glass with PET-MAD, 6 runs (114 atoms): 1,410 to 1,624 s each on 4 vCPUs (Intel Xeon).", "r²SCAN relaxation of the glass in the DFT code, 6 runs (114 atoms): 111 to 487 s each on 16 vCPUs (AMD EPYC, Intel Xeon).", "levels of the glass in the DFT code, once with HSE06 and twice with dielectric-dependent PBE0, 6 runs (114 atoms): 190 to 343 s each on 16 vCPUs (AMD EPYC).", "melt and quench of the insulator on the channel with PET-MAD, 10 runs (308 atoms): 949 to 1,938 s each on 16 vCPUs (AMD EPYC, Intel Xeon).", "r²SCAN relaxation of the stack in the DFT code, 10 runs (398 atoms): 405 to 682 s each on 16 vCPUs (AMD EPYC, Intel Xeon)."]}